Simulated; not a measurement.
{"formula": "NiSbO4", "space_group": "I4_1md", "property": "magnetic moments under pressure", "method": {"name": "r²SCAN+U (U = 2.4 eV on Ni), from cells of slightly less and more volume with the shape and atoms relaxed, at 0 K", "program": "dft", "known_error": "In our tests of r²SCAN on three strongly magnetic metals, the net moment's fall with pressure was within 12% of the measured one in two of them, but three times too small in YFe₂, and in 29 crystals whose d ln m/d ln V was 1 or more, another meta-GGA found no magnetic order in half, and typically differed by a factor of two in the rest."}, "notes": ["The values leave out spin–orbit coupling.", "The remaining notes are on the crystal's structure and ground state.", "r²SCAN+U can choose the wrong magnetic order, or give one to a crystal that really has none."], "caution": "The crystal's structure or ground state is in some doubt; see the notes after the results.", "structure": {"cell": {"a": 6.504, "c": 6.024}, "sites": [["Ni", "4a", 0, 0, 0], ["Sb", "4a", 0, 0, 0.4928], ["O", "8b", 0, 0.1923, 0.7471], ["O", "8b", 0, 0.1922, 0.2408]], "relaxed_in": "r²SCAN+U (U = 2.4 eV on Ni)", "starting_structure": "a calculated one, made by putting other elements into a structure from the Materials Project or the Crystallography Open Database and relaxing it with the learned potential PET-OMat"}, "values": {"log_moment_slope_with_log_volume": 1.03, "hydrostatic_bulk_modulus_GPa": 181}, "ground_state": {"method": "r²SCAN+U", "program": "dft", "energy_above_hull_meV_per_atom": 67, "magnetic_order": "ferromagnetic"}, "notes_on_the_results": {"notes": ["With 2% less and more volume (steps of 0.02 in ln V), and the shape and atoms relaxed, in the same magnetic order, the pressure changes by +3.82 and −3.43 GPa, which is a bulk modulus of 181 GPa. Each 1% of volume changes a by 0.42% and c by 0.15%.", "The integral of the spin density's size, which is 0.28 μB per atom, changes by −2.05% when squeezed and by +2.08% when stretched, so d ln m/d ln V is 1.03. The net moment doesn't change.", "The remaining notes are on the crystal's structure and ground state.", "The crystal comes out as a metal with its U, which suits insulators: a U favours moments, and an order of charges or orbitals that would open a gap can be missed."]}, "run_times": {"this_property": ["r²SCAN+U relaxation in a fixed cell, 5 runs (12 atoms, 9×9×9 k-mesh, spin-polarised): from 19 s (1 step) to 37 s (5 steps) on 16 vCPUs (AMD EPYC), summing to 2.3 min."]}}